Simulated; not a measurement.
{"formula": "Ca2IrSn2", "space_group": "C2/m", "property": "Bader charges", "method": {"name": "r²SCAN, with Bader's analysis of the density", "program": "our DFT code", "known_error": "In our tests on over 100 crystals, our DFT code's and VASP's mean charges of an element differed by 0.01 e in the median, and by about 0.3 e at most, in perchlorates, where our DFT code's match a calculation with all the electrons."}, "notes": ["Sites are numbered by element in the order of the structure's list, and are given only where an element's atoms differ by 0.05 e or more.", "A Bader charge is not an oxidation state: in a salt it's usually smaller, and in an alloy it also counts how the atoms share the space.", "Our own script averages the atoms' charges, and gives any maximum of the density on a bond between two like atoms of a non-metal or metalloid to those atoms.", "Electrons between the atoms, as in an electride, count as an atom's unless the density has a maximum there.", "The values leave out spin–orbit coupling."], "structure": {"cell": {"a": 11.152, "b": 4.575, "c": 11.128, "beta": 116.39}, "sites": [["Ca", "4i", 0.0042, 0, 0.1688], ["Ca", "4i", 0.1871, 0, 0.6172], ["Ir", "4i", 0.2818, 0, 0.1631], ["Sn", "4i", 0.3336, 0, 0.9442], ["Sn", "4i", 0.4814, 0, 0.622]], "relaxed_in": "r²SCAN", "starting_structure": "a calculated one from the Open Quantum Materials Database"}, "values": {"mean_charges_e": {"Ca": 1.39, "Ir": -1.66, "Sn": -0.56}, "charges_of_unlike_sites_e": {"Sn1": 0.0, "Sn2": -1.11}, "mean_basin_volumes_Å3": {"Ca": 14.9, "Ir": 31.1, "Sn": 33.1}}, "ground_state": {"method": "r²SCAN", "program": "our DFT code", "energy_above_hull_meV_per_atom": 2, "magnetic_order": "none"}, "run_times": {"this_property": ["Our DFT code, r²SCAN single point with Bader charges (10 atoms, 450 k-points): 23 s on 16 vCPUs (AMD EPYC)."]}}